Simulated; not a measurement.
{"formula": "Ba2Ca(BO3)2", "space_group": "R-3m", "property": "lattice thermal conductivity", "of": {"temperature_K": 600}, "method": {"name": "the phonons' Boltzmann equation with three-phonon, four-phonon and isotope scattering, and wave-like tunnelling between branches, on forces from r²SCAN", "program": "The DFT code, phono3py 4.13 and FourPhonon 1.3, with our own scripts for the force constants", "known_error": "In our tests near 300 K, some in PBEsol, crystals that were too anharmonic for this method or had imaginary modes came out at 0.3 to 4 times the measured value."}, "notes": ["The crystal is taken as perfectly ordered, and any mixing of its elements on one kind of site, as in a solid solution, would usually lower the conductivity, and greatly if their masses differ widely.", "Wavevectors q are in the reciprocal axes of the conventional cell.", "The remaining notes are on the crystal's structure and ground state.", "The gap in r²SCAN is typically 20 to 30% too narrow, by our tests."], "caution": "Some of these results are doubtful; see the notes after them.", "structure": {"cell": {"a": 5.496, "c": 17.451}, "sites": [["Ba", "6c", 0, 0, 0.2198], ["Ca", "3a", 0, 0, 0], ["B", "6c", 0, 0, 0.4175], ["O", "18h", 0.1454, 0.8546, 0.5832]], "relaxed_in": "r²SCAN", "starting_structure": "a calculated one from the Open Quantum Materials Database"}, "values": {"conductivity_W_per_m_K": null}, "ground_state": {"method": "r²SCAN", "program": "dft", "energy_above_hull_meV_per_atom": 5, "magnetic_order": "none"}, "notes_on_the_results": {"notes": ["The conductivity isn't settled, since at 600 K the calculated widths of its phonons are on average 16.7% of their frequencies, counting none as over 100%, and we trust this perturbation theory only up to 8%. Without four-phonon scattering, whose calculated rates are unsure once they are so high, the mean width would be 9.8%. The fitted force constants give no imaginary phonon.", "The solution itself came to 0.88 W/(m K), as a mean over directions. That and the figures below may be far off, and count as no values. In our tests, crystals that were too anharmonic mostly came out at 0.4 to 0.9 times their measured conductivities, but CuI at 4 times. The force constants were fitted to the forces in 92 randomly displaced supercells, with Born charges found by perturbation theory with r²SCAN.", "By direction, the solution came to 1.02 W/(m K) in the plane of a and b, and 0.61 along c.", "The heat capacity is 2.62 MJ/(m³ K). In displacements as large as classical thermal motion's, the cubic forces are 20% of the harmonic ones. The strongest bonds set that figure, which says little of a loosely held atom. Over all the modes, most of which carry little heat, the phonons' widths are on average 16.7% of their frequencies, and would be 9.8% without four-phonon scattering. Four-phonon collisions make 35% of the scattering of those that carry the heat.", "Half of the heat is carried by phonons below 130 cm⁻¹, and nine tenths below 359, in a spectrum that reaches 1331 and whose widest gap runs from 936 to 1201. Half is carried by free paths of over 0.47 nm, in modes that hold 9.2% of the heat capacity. Half is carried by phonons that are faster than 2.1 km/s, and half by those that live longer than 0.21 ps. These medians follow whichever modes still carry the heat, so more scattering can raise them.", "By frequency, in steps of 100 cm⁻¹ from zero, the shares of the heat are 41, 24, 19, 8, 0, 2, 0 and 0%, with 5% above 800. By branch, counted from the lowest at each wavevector, the first 6 carry 8, 13, 9, 4, 8 and 8%, and the other 27 together 51%.", "These are the 8 modes with the largest shares of the heat on this mesh of 729 wavevectors, each with its number of equivalent wavevectors, its frequency, speed and lifetime, and their joint share: branch 3 at q = (0, 0, 1/3), ×2, 27 cm⁻¹, 4.1 km/s, 3.0 ps, 1.9%; branch 3 at q = (1/9, 0, 2/3), ×6, 64 cm⁻¹, 4.2 km/s, 0.68 ps, 1.1%; branch 6 at q = (1/9, 1/9, 1/3), ×12, 94 cm⁻¹, 4.3 km/s, 0.29 ps, 1.0%; branch 2 at q = (1/9, 1/9, 2/3), ×12, 46 cm⁻¹, 2.9 km/s, 0.58 ps, 0.9%; branch 1 at q = (1/9, 0, 1/3), ×6, 8 cm⁻¹, 4.4 km/s, 0.20 ps, 0.9%; branch 3 at q = (0, 0, 2/3), ×2, 51 cm⁻¹, 3.5 km/s, 2.1 ps, 0.8%; branch 2 at q = (1/9, 1/9, 1/3), ×12, 37 cm⁻¹, 3.6 km/s, 0.25 ps, 0.7%; branch 6 at q = (1/9, 1/9, 0), ×6, 92 cm⁻¹, 4.7 km/s, 0.33 ps, 0.7%. The modes nearest Γ also stand for the longer waves that the mesh misses, so their shares, and those of the lowest frequencies, depend on the mesh. The four-phonon rates are sampled at random, so the lifetime and share of a mode that is scattered mostly that way can be far off.", "It would be 33% higher without four-phonon scattering, 1% higher with one isotope of each element, and 3% lower by relaxation times, which treat every collision as resisting the flow. Tunnelling between modes gives 63% of it, or 0.56 W/(m K), which is left out of the shares of the heat above. In grains of 100 nm, whose walls scatter every phonon, it is 0.88 W/(m K), or 100% as much. That includes 0.56 W/(m K) of tunnelling, which was calculated again with the walls' scattering added to the modes' widths. Of the heat in those grains, tunnelling aside, half is carried below 131 cm⁻¹ and nine tenths below 360, and the lowest three branches carry 29%. With tunnelling, the conductivity within such a grain is 1.01 W/(m K) along a, 1.01 along b and 0.61 along c. Tunnelling isn't calculated again for the mean values without four-phonon scattering and with one isotope of each element, but is held at 0.56 W/(m K).", "By the fitted force constants, the lowest optical mode at Γ is 40 cm⁻¹, with 62% of its kinetic energy on O and 32% on Ba; and the lowest mode of the waves that double the cell, at q = (1/2, 0, 1/2), is 44 cm⁻¹, moving the atoms mostly along c, with 77% of its kinetic energy on Ba and 17% on O. Under 40 cm⁻¹ the fit can be off by tens of cm⁻¹, and can hide a weak instability. A mode can be low because its atoms are heavy, so these shares needn't show which atom is held most loosely.", "At 600 K its phonons are strongly damped. Heat then also shifts their frequencies, which is left out, and can change the value by a third or more.", "A separate calculation of its harmonic spectrum, by frozen waves, found no imaginary mode at its own wavevectors.", "The remaining notes are on the crystal's structure and ground state.", "The crystal lies 5 meV per atom above another structure of this formula, a measured one (COD 1510656) in space group C2/m."]}, "run_times": {"this_property": ["Drawing of randomly displaced supercells: 2 s on 4 vCPUs (AMD EPYC).", "r²SCAN single point, 84 runs: from 9 s (33 atoms, 6 k-points) to 22 s (44 atoms, 2×2×2 k-mesh) on 4 vCPUs, summing to 20 min.", "r²SCAN single point, 12 runs (55 atoms): from 6 s (2×2×2 k-mesh) to 11 s (12 k-points) on 16 vCPUs (AMD EPYC), summing to 1.7 min.", "r²SCAN DFPT permittivity and Born charges with their ground state (11 atoms, 108 k-points, further k-points of its own for the field's response): 8 s on 16 vCPUs (AMD EPYC).", "phono3py and FourPhonon, phonon Boltzmann transport with three-phonon scattering and randomly sampled four-phonon processes, after a fit of force constants to given forces (11 atoms, 729 three-phonon q-points): 3.0 min on 16 vCPUs (AMD EPYC).", "Together these used 2.6 vCPU-hours."]}}